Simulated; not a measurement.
{"formula": "Ag4Bi3GeTe8", "space_group": "R-3m", "property": "plasma frequency and Fermi velocity", "method": {"name": "r²SCAN+rVV10", "program": "The DFT code and BoltzTraP2 26.3.1", "known_error": "In our tests on 28 metals, its plasma frequencies missed the measured ones by 13% in the median and were mostly too high, most of all in the magnets Fe and FeSn, at 1.7 and 2.6 times the measured."}, "notes": ["BoltzTraP2 interpolated the bands from 417 irreducible k-points. The sums over the Fermi surface are at 300 K, without spin–orbit coupling. The plasma frequency is Drude's, unscreened. All electrons are taken to have one mean free path λ, which isn't calculated. Correlations that make electrons heavier are left out."], "values": {"plasma_frequency_eV": 2.56, "rms_fermi_velocity_1e5_m_per_s": 5.53, "resistivity_times_mean_free_path_1e-16_ohm_m2": 42.9, "lowest_plasma_frequency_eV": 2.46, "highest_plasma_frequency_eV": 2.61, "resistivity_times_mean_free_path_along_best_axis_1e-16_ohm_m2": 41.4, "resistivity_times_mean_free_path_along_worst_axis_1e-16_ohm_m2": 46.1}, "structure": {"cell": {"a": 8.651, "c": 20.729}, "sites": [["Ag", "3a", 0, 0, 0], ["Ag", "9e", 0.5, 0, 0], ["Bi", "9d", 0.5, 0, 0.5], ["Ge", "3b", 0, 0, 0.5], ["Te", "6c", 0, 0, 0.2567], ["Te", "18h", 0.1616, 0.8384, 0.5877]], "relaxed_in": "r²SCAN+rVV10", "starting_structure": "a calculated one from the Alexandria database"}, "ground_state": {"method": "r²SCAN+rVV10", "program": "dft", "energy_above_hull_meV_per_atom": 34, "magnetic_order": "none"}, "notes_on_the_results": {"notes": ["The plasma frequency is 2.61 eV in the ab plane and 2.46 along c, with a root mean square of 2.56. On their own k-mesh, these sums have 0.23 states per eV and atom at the Fermi level.", "The resistivity times λ is 41.4 × 10⁻¹⁶ Ω m² in the ab plane and 46.1 along c, with a harmonic mean of 42.9."]}, "run_times": {"this_property": ["r²SCAN+rVV10 single point with band energies, 7 runs (16 atoms, 5×5×5 k-mesh): from 10 s (bands at 65 k-points) to 94 s (bands at 320 k-points) on 16 vCPUs, summing to 5.2 min.", "BoltzTraP2, band interpolation and Boltzmann transport, 4 runs (16 atoms): from 2 s (11 bands, 32 irreducible k-points) to 5 s (11 bands, 417 irreducible k-points) on 4 vCPUs (AMD EPYC), summing to 13 s.", "Together these used 84 vCPU-minutes."]}}